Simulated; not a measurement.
{"formula": "NbCuGeSi", "space_group": "P4/nmm", "property": "plasma frequency and Fermi velocity", "method": {"name": "r²SCAN", "program": "The DFT code and BoltzTraP2 26.3.1", "known_error": "In our tests on 28 metals, its plasma frequencies missed the measured ones by 13% in the median and were mostly too high, most of all in the magnets Fe and FeSn, at 1.7 and 2.6 times the measured."}, "notes": ["BoltzTraP2 interpolated the bands from 7668 irreducible k-points. The sums over the Fermi surface are at 300 K, without spin–orbit coupling. The plasma frequency is Drude's, unscreened. All electrons are taken to have one mean free path λ, which isn't calculated. Correlations that make electrons heavier are left out."], "values": {"plasma_frequency_eV": 1.94, "rms_fermi_velocity_1e5_m_per_s": 2.94, "resistivity_times_mean_free_path_1e-16_ohm_m2": 44.0, "lowest_plasma_frequency_eV": 1.93, "highest_plasma_frequency_eV": 1.96, "resistivity_times_mean_free_path_along_best_axis_1e-16_ohm_m2": 42.1, "resistivity_times_mean_free_path_along_worst_axis_1e-16_ohm_m2": 45.0}, "structure": {"origin_choice": 2, "cell": {"a": 3.634, "c": 8.819}, "sites": [["Nb", "2c", 0.25, 0.25, 0.267], ["Cu", "2a", 0.75, 0.25, 0], ["Ge", "2b", 0.75, 0.25, 0.5], ["Si", "2c", 0.25, 0.25, 0.8232]], "relaxed_in": "r²SCAN", "starting_structure": "a calculated one from the Open Quantum Materials Database"}, "ground_state": {"method": "r²SCAN", "program": "dft", "energy_above_hull_meV_per_atom": 42, "magnetic_order": "none"}, "notes_on_the_results": {"notes": ["The plasma frequency is 1.93 eV in the ab plane and 1.96 along c, with a root mean square of 1.94. On their own k-mesh, these sums have 0.24 states per eV and atom at the Fermi level.", "The resistivity times λ is 45.0 × 10⁻¹⁶ Ω m² in the ab plane and 42.1 along c, with a harmonic mean of 44.0."]}, "run_times": {"this_property": ["r²SCAN single point with band energies, 2 runs (8 atoms, 384 k-points): 13 s (bands at 75 k-points) and 16 s (bands at 168 k-points) on 4 vCPUs.", "r²SCAN single point with band energies, 14 runs (8 atoms, 384 k-points): from 7 s (bands at 420 k-points) to 32 s (bands at 1,534 k-points) on 16 vCPUs, summing to 3.2 min.", "BoltzTraP2, band interpolation and Boltzmann transport, 5 runs (8 atoms, 5 bands): from 2 s (75 irreducible k-points) to 55 s (2,808 irreducible k-points) on 4 vCPUs (AMD EPYC), summing to 71 s.", "BoltzTraP2, band interpolation and Boltzmann transport (8 atoms, 5 bands, 7,668 irreducible k-points): 5.7 min on 32 vCPUs (AMD EPYC).", "Together these used 4.0 vCPU-hours."]}}